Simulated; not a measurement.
{"formula": "ZrCuZn", "space_group": "P-6m2", "property": "relaxed structure and formation energy", "method": {"name": "r²SCAN", "program": "dft", "known_error": "On alloys and other crystals with few anions or none in our tests, it missed measured formation enthalpies by 0.05 eV per atom and volumes by 1.5% on average. Its competing phases and elements may have used any of our builds. Put on one zero, their energies agreed within 0.13 meV per atom in nine of ten, but about one magnetic run in fifty ended in another state."}, "notes": ["A learned potential took the relaxation's first steps, and DFT finished it. No distortion of lower symmetry was looked for, except any that an order of spins or orbitals brings, so the crystal may be unstable against one.", "The hull is built from a list of measured and predicted phases of these elements, in the same method. Most of those were relaxed by a learned potential and then loosely by DFT, which in a few left the potential's cell as it was.", "In our tests the cohesive energies of 22 transition metals missed by 0.4 eV per atom on average, and a compound carries its elements' errors in proportion.", "The states at the Fermi level are averaged over about 0.1 eV.", "The formation energy is relative to ω-Zr (lower in r²SCAN than its usual form), fcc Cu and hcp Zn.", "This is the lowest state found from six collinear starts."], "caution": "Some of these results are doubtful; see the notes after them.", "structure": {"cell": {"a": 4.365, "c": 2.881}, "sites": [["Zr", "1a", 0, 0, 0], ["Cu", "1d", "1/3", "2/3", 0.5], ["Zn", "1f", "2/3", "1/3", 0.5]], "relaxed_in": "r²SCAN", "before_relaxation": {"source": "a calculated one from the Alexandria database", "space_group": "P-6m2", "cell": {"a": 4.418, "c": 2.893}, "sites": [["Zr", "1a", 0, 0, 0], ["Cu", "1d", "1/3", "2/3", 0.5], ["Zn", "1f", "2/3", "1/3", 0.5]]}}, "values": {"formation_energy_eV_per_atom": -0.235, "energy_above_hull_meV_per_atom": 51, "cohesive_energy_eV_per_atom": 3.92, "band_gap_eV": 0.0, "states_at_fermi_level_per_eV_per_atom": 0.6, "unenhanced_sommerfeld_coefficient_mJ_per_K2_per_mol_of_atoms": 1.41, "density_g_per_cm3": 7.69, "volume_Å3_per_atom": 15.85, "magnetic_order": "none", "dimensions_of_bonding": 3, "is_polar": false, "nearest_neighbours_Å": {"Cu–Zn": 2.52, "Zr–Zr": 2.88}, "neighbours": {"Zr": "2 Zr at 2.88 Å, 6 Zn at 2.90 Å and 6 Cu at 2.90 Å", "Cu": "3 Zn at 2.52 Å, 2 Cu at 2.88 Å and 6 Zr at 2.90 Å", "Zn": "3 Cu at 2.52 Å, 2 Zn at 2.88 Å and 6 Zr at 2.90 Å"}, "lowest_mixture_of_other_formulas": [{"formula": "Zr3Cu2Zn4", "space_group": "P-6", "share_of_atoms": 0.75, "formation_energy_eV_per_atom": -0.321, "structure_is_from": "our own calculations"}, {"formula": "Zr3Cu8", "space_group": "Pnma", "share_of_atoms": 0.141, "formation_energy_eV_per_atom": -0.181, "structure_is_from": "the Materials Project"}, {"formula": "Zr7Cu10", "space_group": "Cmce", "share_of_atoms": 0.109, "formation_energy_eV_per_atom": -0.183, "structure_is_from": "the Materials Project"}], "energy_above_that_mixture_meV_per_atom": 51}, "notes_on_the_results": {"notes": ["Another structure of this formula, one from Alexandria in space group P-62m, lies 47 meV per atom below the crystal. That structure has a formation energy of −0.282 eV per atom and 16.1 Å³ per atom, and is listed with 9 atoms in its primitive cell. On its own mesh of k-points, that structure's gap is zero in r²SCAN."]}, "run_times": {"relaxation_and_ground_state": ["The learned potential PET-MAD, first guess at the structure, which DFT may not use (3 atoms): 11 s on 4 vCPUs (Intel Xeon).", "r²SCAN single point, 8 runs: from 6 s (3 atoms, 768 k-points, light settings) to 34 s (6 atoms, 384 k-points, spin-polarised, light settings) on 4 vCPUs (Intel Xeon), summing to 2.1 min.", "r²SCAN relaxation, 2 runs (3 atoms): 14 s (972 k-points, 6 steps) and 54 s (5,175 k-points, 9 steps) on 4 vCPUs (Intel Xeon).", "r²SCAN relaxation, 2 runs (3 atoms, 5,175 k-points, spin-polarised, 6 steps): 11 to 26 s each on 16 vCPUs.", "r²SCAN single point with band energies (3 atoms, 1,134 k-points, bands at 344 k-points): 15 s on 4 vCPUs (Intel Xeon).", "Together these used 25 vCPU-minutes."]}}